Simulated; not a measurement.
{"formula": "VMoMnFeAl", "space_group": "R3m", "property": "plasma frequency and Fermi velocity", "method": {"name": "r²SCAN", "program": "The DFT code and BoltzTraP2 26.3.1", "known_error": "In our tests on 28 metals, its plasma frequencies missed the measured ones by 13% in the median and were mostly too high, most of all in the magnets Fe and FeSn, at 1.7 and 2.6 times the measured."}, "notes": ["BoltzTraP2 interpolated the bands from 1118 irreducible k-points. The sums over the Fermi surface are at 300 K, without spin–orbit coupling. The plasma frequency is Drude's, unscreened. All electrons are taken to have one mean free path λ, which isn't calculated. Correlations that make electrons heavier are left out.", "These are the figures of the magnetic order that is given, and can change much with that order.", "The remaining notes are on the crystal's structure and ground state.", "r²SCAN puts the magnetic metals Cr, Fe and Co too low in energy beside many of their compounds, so one that has been made can seem unstable, most of all where that element is among its competing phases.", "r²SCAN can give a metal moments that are too large, or that the real one lacks, and can choose the wrong order."], "caution": "Some of these results are doubtful; see the notes after them.", "values": {"plasma_frequency_eV": 1.14, "rms_fermi_velocity_1e5_m_per_s": 1.79, "resistivity_times_mean_free_path_1e-16_ohm_m2": 70.9, "lowest_plasma_frequency_eV": 0.64, "highest_plasma_frequency_eV": 1.33, "resistivity_times_mean_free_path_along_best_axis_1e-16_ohm_m2": 54.4, "resistivity_times_mean_free_path_along_worst_axis_1e-16_ohm_m2": 181}, "structure": {"cell": {"a": 4.234, "c": 13.249}, "sites": [["V", "3a", 0, 0, 0], ["Mo", "3a", 0, 0, 0.4079], ["Mn", "3a", 0, 0, 0.6098], ["Fe", "3a", 0, 0, 0.8047], ["Al", "3a", 0, 0, 0.2022]], "relaxed_in": "r²SCAN", "starting_structure": "a calculated one from the Alexandria database"}, "ground_state": {"method": "r²SCAN", "program": "dft", "energy_above_hull_meV_per_atom": 110, "magnetic_order": "antiferromagnetic"}, "notes_on_the_results": {"notes": ["The plasma frequency is 1.33 eV in the ab plane and 0.64 along c, with a root mean square of 1.14. On their own k-mesh, these sums have 0.21 states per eV and atom at the Fermi level.", "The resistivity times λ is 54.4 × 10⁻¹⁶ Ω m² in the ab plane and 181 along c, with a harmonic mean of 70.9.", "In this method it has few carriers, whose number rests on a slight overlap of the bands, so these figures are only rough."]}, "run_times": {"this_property": ["r²SCAN single point with band energies, 8 runs (10 atoms, 722 k-points, spin-polarised): from 17 s (bands at 66 k-points) to 73 s (bands at 559 k-points) on 16 vCPUs (Intel Xeon), summing to 5.8 min.", "BoltzTraP2, band interpolation and Boltzmann transport, 4 runs (10 atoms, 10 bands): from 3 s (66 irreducible k-points) to 9 s (1,118 irreducible k-points) on 4 vCPUs (AMD EPYC), summing to 20 s.", "Together these used 95 vCPU-minutes."]}}